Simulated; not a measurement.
{"formula": "C16H18S2", "space_group": "P-1", "property": "refractive index and optical absorption", "method": {"name": "r²SCAN+rVV10 by independent particles, moved to HSE06's gap, without excitons, local fields, phonons or spin–orbit coupling", "program": "dft", "known_error": "In our tests on three crystals of molecules or rare-gas atoms the refractive index was 6 to 9% too high, partly because their relaxed cells are denser than the measured ones."}, "notes": ["Local fields, which are strong in a molecule or a molecular ion, would lower the index most along its bonds, and can halve the birefringence.", "The onsets rest on HSE06's gap, which is too narrow in such crystals, and leave out excitons, which lower a real edge and so take back much of that error, or reverse it. In our two tests, that gap lay 0.3 and 0.4 eV above the measured edge of absorption.", "Coordinates of k are in the reciprocal axes of the conventional cell.", "The remaining notes are on the crystal's structure and ground state.", "In a crystal of molecules, the gap in r²SCAN+rVV10 was typically 35 to 45% narrower than by G₀W₀ in our tests."], "values": {"refractive_index_at_long_wavelengths": 1.82, "electronic_permittivity": 3.32, "refractive_index_at_589_nm": 1.87, "refractive_index_at_589_nm_by_polarisation": {"at 17° from b": 1.68, "at 4° from a": 1.85, "at 14° from c": 2.06}, "birefringence_at_long_wavelengths": 0.338, "birefringence_at_589_nm": 0.387, "abbe_number": 23, "onset_of_direct_absorption_at_1_per_μm_eV": 4.42, "onset_above_band_gap_eV": 0.25, "onset_of_direct_absorption_at_10_per_μm_eV": 4.61, "direct_absorption_at_589_nm_per_μm": 0, "efficiency_of_an_ideal_solar_cell_0.5_μm_thick_by_direct_absorption_percent": 0.0}, "structure": {"cell": {"a": 5.48, "b": 7.585, "c": 16.123, "alpha": 95.15, "beta": 95.01, "gamma": 90.41}, "sites": [["C", "2i", 0.0219, 0.1834, 0.0788], ["C", "2i", 0.0549, 0.1258, 0.2482], ["C", "2i", 0.1317, 0.4994, 0.5196], ["C", "2i", 0.1446, 0.7844, 0.7873], ["C", "2i", 0.1452, 0.4337, 0.6064], ["C", "2i", 0.1601, 0.7554, 0.8713], ["C", "2i", 0.2205, 0.0947, 0.1141], ["C", "2i", 0.2388, 0.0653, 0.1984], ["C", "2i", 0.2561, 0.294, 0.7782], ["C", "2i", 0.261, 0.2524, 0.8606], ["C", "2i", 0.3495, 0.5985, 0.1074], ["C", "2i", 0.3628, 0.0439, 0.389], ["C", "2i", 0.3521, 0.5559, 0.1894], ["C", "2i", 0.371, 0.019, 0.4818], ["C", "2i", 0.4498, 0.3905, 0.7529], ["C", "2i", 0.4568, 0.3063, 0.9182], ["H", "2i", 0.009, 0.2049, 0.013], ["H", "2i", 0.0352, 0.5164, 0.6475], ["H", "2i", 0.0787, 0.2967, 0.6033], ["H", "2i", 0.1022, 0.2495, 0.7345], ["H", "2i", 0.1097, 0.1762, 0.8789], ["H", "2i", 0.2105, 0.6333, 0.524], ["H", "2i", 0.2419, 0.4159, 0.4788], ["H", "2i", 0.1961, 0.5539, 0.0631], ["H", "2i", 0.2027, 0.4786, 0.2082], ["H", "2i", 0.2871, 0.7361, 0.7488], ["H", "2i", 0.2476, 0.9097, 0.4912], ["H", "2i", 0.3139, 0.6821, 0.8968], ["H", "2i", 0.3635, 0.0454, 0.0762], ["H", "2i", 0.3035, 0.1372, 0.5161], ["H", "2i", 0.3942, -0.0062, 0.2239], ["H", "2i", 0.4223, 0.9233, 0.3547], ["H", "2i", 0.4578, 0.2749, 0.9825], ["H", "2i", 0.479, 0.1553, 0.3773], ["S", "2i", 0.0486, 0.0908, 0.3543], ["S", "2i", 0.4625, 0.4489, 0.6499]], "relaxed_in": "r²SCAN+rVV10", "starting_structure": "a measured one from the Crystallography Open Database"}, "ground_state": {"method": "r²SCAN+rVV10", "program": "dft", "energy_above_hull_meV_per_atom": 117, "magnetic_order": "none"}, "notes_on_the_results": {"notes": ["Every transition is moved up by 0.80 eV, which makes the least direct gap 4.17 eV, as in HSE06. That is also its band gap.", "The transition across r²SCAN+rVV10's least direct gap, at the zone-boundary point k = (0, 0, 0.5), is forbidden or nearly so: its Kane energy 2|p|²/m is under 0.01 eV. The first transition at that point whose mean Kane energy is 1 eV or more lies 0.80 eV higher.", "Some polarisation reaches 1 per μm at 4.33 eV, and at 4.48 eV all of them do, a spread of 0.15 eV. The first polarisation lies at 43° from c and the last at 27° from c, 69° apart.", "Up to 11 eV, the mean ε₂, smoothed by 0.1 eV, has peaks of 4.3 at 4.9 eV, 4.5 at 6.2 eV and 3.2 at 10.2 eV.", "The remaining notes are on the crystal's structure and ground state.", "Its volume ends 8% smaller than in the measured structure from which it began. The calculation leaves out thermal and zero-point expansion."]}, "run_times": {"this_property": ["HSE06 single point with band energies (72 atoms, 8 k-points, bands at 5 k-points): 21 s on 32 vCPUs (AMD EPYC).", "r²SCAN+rVV10 single point with independent-particle optics (72 atoms, 30 k-points, 260 bands, k·p interpolation between the k-points): 44 s on 16 vCPUs (AMD EPYC).", "r²SCAN+rVV10 single point with independent-particle optics (72 atoms, 30 k-points, 1 k-point for the optics, 99 empty bands): 35 s on 16 vCPUs (AMD EPYC).", "Together these used 32 vCPU-minutes."]}}